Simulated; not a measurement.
{"formula": "ScCu2Al", "space_group": "Fm-3m", "property": "surface energy and work function", "of": {"face": "(1 0 0)", "terminations": ["2 Cu, with ScAl at 1.54 Å beneath it as cut", "ScAl, with 2 Cu at 1.54 Å beneath it as cut"]}, "method": {"name": "r²SCAN on a slab", "program": "dft", "known_error": "In our r²SCAN tests, work functions were 0.2 eV too low on average and up to 0.7 (37 faces of 16 crystals), and five elements' mean surface energies within 21% of measurement; compounds' are untested."}, "notes": ["The surface stress is rough: in our test on one face of a metal, it went from 0.8 to 1.9 N/m with the mesh and the thickness.", "The cut breaks 21.1 Cu–Al (2.67 Å), 21.1 Sc–Cu (2.67 Å), 10.5 Cu–Cu (3.08 Å) and 10.5 Sc–Al (3.08 Å) bonds per nm², for the two new faces together.", "The slab's two sides differ, so its energy and stress are their means, and any pair of numbers is in the order of the terminations.", "The slab is bare and stoichiometric. A learned potential (PET-OMat) chose its cut and starting positions, from which r²SCAN relaxed it, with its middle held. A reconstruction may have been missed, and no other thickness was tried."], "values": {"mean_surface_energy_J_per_m2": 1.85, "work_function_eV": [4.37, 3.71], "mean_tensile_surface_stress_averaged_over_directions_N_per_m": 2.3, "outer_atoms_move_out_from_slab_middle_A": [{"Cu": -0.07}, {"Sc": 0.12, "Al": -0.12}]}, "structure": {"cell": {"a": 6.159}, "sites": [["Sc", "4a", 0, 0, 0], ["Cu", "8c", 0.25, 0.25, 0.25], ["Al", "4b", 0.5, 0.5, 0.5]], "relaxed_in": "r²SCAN", "starting_structure": "a calculated one from the Materials Project", "slab": {"atoms": 20, "thickness_A": 15.4, "surface_cell": {"a": 4.36, "b": 4.36, "gamma": 90.0}}}, "ground_state": {"method": "r²SCAN", "program": "dft", "energy_above_hull_meV_per_atom": 0, "magnetic_order": "none"}, "notes_on_the_results": {"notes": ["Another cut of this face gives 1.88 J/m²."]}, "run_times": {"this_property": ["The learned potential PET-OMat, first guess at the structure, which DFT may not use (4 atoms): 8 s on 4 vCPUs (Intel Xeon).", "The learned potential PET-OMat, screening and relaxations of candidate slabs, 3 runs (at most 112 atoms): from 30 s (1 face) to 1.7 min (8 faces) on 16 vCPUs (AMD EPYC), summing to 2.7 min.", "r²SCAN relaxation in a fixed cell, 4 runs (cell with vacuum): from 14 s (20 atoms, 81 k-points, 4 steps) to 42 s (40 atoms, 45 k-points, 5 steps) on 16 vCPUs (AMD EPYC), summing to 1.7 min.", "r²SCAN single point, 4 runs: from 18 s (20 atoms, 169 k-points, cell with vacuum) to 58 s (40 atoms, 91 k-points, cell with vacuum) on 16 vCPUs (AMD EPYC), summing to 2.3 min.", "r²SCAN single point, 4 runs: from 23 s (4 atoms, 3,211 k-points) to 47 s (4 atoms, 3,510 k-points) on 4 vCPUs (AMD EPYC), summing to 2.4 min.", "Together these used 2.0 vCPU-hours.", "These runs were for 4 cuts of its faces together."]}}